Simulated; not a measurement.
{"series": "Exchange of hydroxide, oxide or water for C₅H₈O₂, to give M(IV) with 2 × acetylacetonate, at a net charge of +2", "what_changes": "the element M", "about": "These values are gathered from the members' own records, and the series may have further members that aren't given here. A pair of members is compared in the methods that have both. The methods disagree on it if two put it in opposite orders, each by more than any stated margin, and it's otherwise too close to tell if one is within that margin. Signs are counted likewise. A percentage is null where the mean size is within the margin. Agreement between methods doesn't show that they're right.", "quantities": [{"quantity": "log₁₀ K of exchange, with 12 outer waters", "methods_and_checks": ["Single points in def2-TZVPD and SMD water, with any CCSD(T) in a local approximation (DLPNO) and near its basis limit, on B3LYP-D4's structures and vibrations of the lowest forms that a learned potential proposed, at 25 °C. Any CCSD(T) has ωB97M-V's outer waters. All methods share their arrangements, which scatter by about 6 kJ/mol a solute, so small differences between members may be chance. We found too few measured constants of this sort to check it. As a rough guide, this is the check of our binding constants. Against 553 binding constants that were measured, or follow from measured constants, ωB97M-V's values with 12 outer waters were 2.5 powers of ten off on average (50% of their mean size), with a mean error of +1.8."], "members": [{"member": "Ti", "note": "[Ti(C₅H₇O₂)(OH)(H₂O)₃]²⁺ + C₅H₈O₂ ⇌ [Ti(C₅H₇O₂)₂(H₂O)₂]²⁺ + 2 H₂O.", "ωB97M-V": -0.6, "PBE0-D3(BJ)": 3.1, "r²SCAN-D4": 3.5}, {"member": "Zr", "note": "[Zr(C₅H₇O₂)(OH)(H₂O)₄]²⁺ + C₅H₈O₂ ⇌ [Zr(C₅H₇O₂)₂(H₂O)₄]²⁺ + H₂O.", "ωB97M-V": 7.1, "PBE0-D3(BJ)": 6.7, "r²SCAN-D4": 8.8}, {"member": "Hf", "note": "[Hf(C₅H₇O₂)(OH)(H₂O)₄]²⁺ + C₅H₈O₂ ⇌ [Hf(C₅H₇O₂)₂(H₂O)₄]²⁺ + H₂O.", "ωB97M-V": 2.9, "PBE0-D3(BJ)": 2.8, "r²SCAN-D4": 4.9}], "agreement": {"margin": 0.5, "all methods": {"on_each_member's_sign": {"agree": 2, "disagree": 1}, "on_each_pair's_order": {"agree": 2, "disagree": 0, "too_close_to_tell": 1}}, "PBE0-D3(BJ) against ωB97M-V": {"on_each_member's_sign": {"agree": 2, "disagree": 1}, "on_each_pair's_order": {"agree": 2, "disagree": 0, "too_close_to_tell": 1}, "mean_difference": 1.07, "mean_absolute_difference_as_percent_of_the_mean_size": 39.6, "mean_absolute_difference_in_changes_between_members_as_percent_of_their_mean_size": 53.2}, "r²SCAN-D4 against ωB97M-V": {"on_each_member's_sign": {"agree": 2, "disagree": 1}, "on_each_pair's_order": {"agree": 3, "disagree": 0}, "mean_difference": 2.6, "mean_absolute_difference_as_percent_of_the_mean_size": 73.6, "mean_absolute_difference_in_changes_between_members_as_percent_of_their_mean_size": 31.2}}}, {"quantity": "log₁₀ K of exchange, with no outer waters", "methods_and_checks": ["Single points in def2-TZVPD and SMD water, with any CCSD(T) in a local approximation (DLPNO) and near its basis limit, on B3LYP-D4's structures and vibrations of the lowest forms that a learned potential proposed, at 25 °C. Each species' form was chosen by ωB97M-V, allowing for outer waters, and so needn't be its lowest without them, or in another method. We found too few measured constants of this sort to check it. As a rough guide, this is the check of our binding constants. Against 553 binding constants that were measured, or follow from measured constants, ωB97M-V's values with no outer waters were 9.3 powers of ten off on average (185% of their mean size), with a mean error of +9.3."], "members": [{"member": "Ti", "note": "[Ti(C₅H₇O₂)(OH)(H₂O)₃]²⁺ + C₅H₈O₂ ⇌ [Ti(C₅H₇O₂)₂(H₂O)₂]²⁺ + 2 H₂O.", "ωB97M-V": 1.0, "PBE0-D3(BJ)": 3.9, "r²SCAN-D4": 4.5, "LC-ωPBE-D3(BJ)": -0.1}, {"member": "Zr", "note": "[Zr(C₅H₇O₂)(OH)(H₂O)₄]²⁺ + C₅H₈O₂ ⇌ [Zr(C₅H₇O₂)₂(H₂O)₄]²⁺ + H₂O.", "ωB97M-V": 5.6, "PBE0-D3(BJ)": 6.4, "r²SCAN-D4": 8.1, "LC-ωPBE-D3(BJ)": 3.9}, {"member": "Hf", "note": "[Hf(C₅H₇O₂)(OH)(H₂O)₄]²⁺ + C₅H₈O₂ ⇌ [Hf(C₅H₇O₂)₂(H₂O)₄]²⁺ + H₂O.", "ωB97M-V": 5.5, "PBE0-D3(BJ)": 6.2, "r²SCAN-D4": 7.7, "LC-ωPBE-D3(BJ)": 3.7}], "agreement": {"margin": 0.5, "all methods": {"on_each_member's_sign": {"agree": 2, "disagree": 0, "too_close_to_tell": 1}, "on_each_pair's_order": {"agree": 2, "disagree": 0, "too_close_to_tell": 1}}, "PBE0-D3(BJ) against ωB97M-V": {"on_each_member's_sign": {"agree": 3, "disagree": 0}, "on_each_pair's_order": {"agree": 2, "disagree": 0, "too_close_to_tell": 1}, "mean_difference": 1.47, "mean_absolute_difference_as_percent_of_the_mean_size": 36.4, "mean_absolute_difference_in_changes_between_members_as_percent_of_their_mean_size": 47.8}, "r²SCAN-D4 against ωB97M-V": {"on_each_member's_sign": {"agree": 3, "disagree": 0}, "on_each_pair's_order": {"agree": 2, "disagree": 0, "too_close_to_tell": 1}, "mean_difference": 2.73, "mean_absolute_difference_as_percent_of_the_mean_size": 67.8, "mean_absolute_difference_in_changes_between_members_as_percent_of_their_mean_size": 28.3}, "LC-ωPBE-D3(BJ) against ωB97M-V": {"on_each_member's_sign": {"agree": 2, "disagree": 0, "too_close_to_tell": 1}, "on_each_pair's_order": {"agree": 2, "disagree": 0, "too_close_to_tell": 1}, "mean_difference": -1.53, "mean_absolute_difference_as_percent_of_the_mean_size": 38.0, "mean_absolute_difference_in_changes_between_members_as_percent_of_their_mean_size": 15.2}}}, {"quantity": "the product's shortest bond from the centre to that ligand, in Å", "methods_and_checks": ["B3LYP-D4 in C-PCM water, with no outer waters. Each species' form was chosen by ωB97M-V, allowing for outer waters, and so needn't be its lowest without them, or in another method."], "members": [{"member": "Ti", "note": "In [Ti(C₅H₇O₂)₂(H₂O)₂]²⁺.", "B3LYP-D4": 1.861}, {"member": "Zr", "note": "In [Zr(C₅H₇O₂)₂(H₂O)₄]²⁺.", "B3LYP-D4": 2.122}, {"member": "Hf", "note": "In [Hf(C₅H₇O₂)₂(H₂O)₄]²⁺.", "B3LYP-D4": 2.127}]}]}